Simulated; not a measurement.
{"formula": "Ni3Zn", "space_group": "Pm-3m", "property": "relaxed structure and formation energy", "method": {"name": "r²SCAN", "program": "dft", "known_error": "On magnetic metals in our tests, it missed measured formation enthalpies by 0.08 eV per atom and volumes by 2% on average. Its competing phases and elements may have used any of our builds. Put on one zero, their energies agreed within 0.13 meV per atom in nine of ten, but about one magnetic run in fifty ended in another state."}, "notes": ["A learned potential took the relaxation's first steps, and DFT finished it. No distortion of lower symmetry was looked for, except any that an order of spins or orbitals brings, so the crystal may be unstable against one.", "The hull is built from a list of measured and predicted phases of these elements, in the same method. Most of those were relaxed by a learned potential and then loosely by DFT, which in a few left the potential's cell as it was.", "In our tests the cohesive energies of 22 transition metals missed by 0.4 eV per atom on average, and a compound carries its elements' errors in proportion.", "The states at the Fermi level are averaged over about 0.1 eV.", "The formation energy is relative to ferromagnetic fcc Ni and hcp Zn.", "The relaxed crystal is itself among the listed phases, one from the Materials Project.", "r²SCAN can give a metal moments that are too large, or that the real one lacks, and can choose the wrong order."], "values": {"formation_energy_eV_per_atom": -0.105, "energy_above_hull_meV_per_atom": 22, "cohesive_energy_eV_per_atom": 3.96, "band_gap_eV": 0.0, "states_at_fermi_level_per_eV_per_atom": 0.62, "unenhanced_sommerfeld_coefficient_mJ_per_K2_per_mol_of_atoms": 1.47, "density_g_per_cm3": 9.1, "volume_Å3_per_atom": 11.02, "magnetic_order": "ferromagnetic", "kind_of_order_is_decided_in_this_method": true, "net_moment_μB_per_formula_unit": 1.46, "dimensions_of_bonding": 3, "is_polar": false, "nearest_neighbours_Å": {"Ni–Ni": 2.5, "Ni–Zn": 2.5}, "neighbours": {"Ni": "8 Ni at 2.50 Å and 4 Zn at 2.50 Å [cuboctahedron]", "Zn": "12 Ni at 2.50 Å [cuboctahedron]"}, "shortest_distances_of_other_pairs_Å": {"Zn–Zn": 3.53}, "lowest_mixture_of_other_formulas": [{"formula": "NiZn", "space_group": "P4/mmm", "share_of_atoms": 0.5, "formation_energy_eV_per_atom": -0.254, "structure_is_from": "the Materials Project"}, {"formula": "Ni", "share_of_atoms": 0.5}], "energy_above_that_mixture_meV_per_atom": 22}, "structure": {"cell": {"a": 3.532}, "sites": [["Ni", "3c", 0, 0.5, 0.5], ["Zn", "1a", 0, 0, 0]], "relaxed_in": "r²SCAN", "before_relaxation": {"source": "a calculated one from the Open Quantum Materials Database", "space_group": "Pm-3m", "cell": {"a": 3.574}, "sites": [["Ni", "3c", 0, 0.5, 0.5], ["Zn", "1a", 0, 0, 0]]}}, "notes_on_the_results": {"notes": ["Another structure of this formula, one from the Materials Project in space group I4/mmm, lies 2 meV per atom below the crystal, which counts as a tie, and has nearly the same volume."]}, "run_times": {"relaxation_and_ground_state": ["The learned potential PET-OMat, first guess at the structure, which DFT may not use (4 atoms): 9 s on 4 vCPUs (AMD EPYC).", "r²SCAN single point, 10 runs: from 4 s (4 atoms, 256 k-points, spin-polarised) to 72 s (8 atoms, 968 k-points, spin-polarised) on 4 vCPUs (Intel Xeon), summing to 2.7 min.", "r²SCAN single point (16 atoms, 256 k-points, spin-polarised, light settings): 8 s on 16 vCPUs (AMD EPYC).", "r²SCAN relaxation (4 atoms, 864 k-points, spin-polarised, 5 steps): 9 s on 4 vCPUs (Intel Xeon).", "r²SCAN relaxation, 2 runs (spin-polarised): 5 s (4 atoms, 4,394 k-points, 4 steps) and 10 s (8 atoms, 968 k-points, 5 steps) on 16 vCPUs (AMD EPYC).", "r²SCAN single point with band energies (4 atoms, 4,394 k-points, bands at 176 k-points, spin-polarised): 36 s on 4 vCPUs (Intel Xeon).", "Together these used 21 vCPU-minutes."]}}